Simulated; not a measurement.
{"formula": "NaC2N3", "space_group": "P2_1/c", "property": "effective masses", "method": {"name": "r²SCAN without spin–orbit coupling or phonons, as the bare bands' conductivity masses, averaged over each edge's carriers at 300 K", "program": "The DFT code and BoltzTraP2 26.3.1"}, "notes": ["A carrier's mass is the harmonic mean over directions.", "The distance to the next band is the least at one k-point, among the states within 0.1 eV of the edge.", "A density-of-states mass gives the effective density of states at 300 K, and can lie under the conductivity mass where a band isn't parabolic.", "Values are capped at 50 mₑ. A heavier mass is only rough, and the interpolation's noise can make it far too light.", "Coordinates of k are in the reciprocal axes of the conventional cell.", "The remaining notes are on the crystal's structure and ground state.", "The gap in r²SCAN is typically 20 to 30% too narrow, by our tests."], "caution": "Some of these results are doubtful; see the notes after them.", "structure": {"cell": {"a": 3.532, "b": 23.23, "c": 11.024, "beta": 98.72}, "sites": [["Na", "4e", 0.117, 0.0106, 0.3535], ["Na", "4e", 0.2385, 0.6128, 0.5723], ["Na", "4e", 0.3382, 0.2439, 0.5094], ["C", "4e", 0.0761, 0.2077, 0.7682], ["C", "4e", 0.2088, 0.7053, 0.2729], ["C", "4e", 0.2989, 0.029, 0.1211], ["C", "4e", 0.3754, 0.6474, 0.1232], ["C", "4e", 0.4421, 0.0944, 0.5308], ["C", "4e", 0.47, 0.6176, 0.3225], ["N", "4e", 0.0585, 0.7454, 0.8133], ["N", "4e", 0.2005, 0.5171, 0.6459], ["N", "4e", 0.2135, 0.1725, 0.8378], ["N", "4e", 0.2279, 0.6983, 0.1526], ["N", "4e", 0.3238, 0.0519, 0.569], ["N", "4e", 0.3385, 0.6676, 0.3617], ["N", "4e", 0.4011, 0.0794, 0.0878], ["N", "4e", 0.4251, 0.6422, 0.0042], ["N", "4e", 0.4801, 0.6043, 0.2036]], "relaxed_in": "r²SCAN", "starting_structure": "a calculated one from the Materials Project"}, "values": {"electron_mass_mₑ": 8.6, "electron_masses_by_direction_mₑ": {"along a": 3.0, "along b": "over 50", "normal to the ab plane": "over 50"}, "electron_density_of_states_mass_mₑ": 8.9, "effective_density_of_conduction_states_at_300_K_per_cm3": 6.7e+20, "conduction_bottom_at": "Γ", "distance_to_the_next_conduction_band_eV": 0.0, "hole_mass_mₑ": 11, "hole_masses_by_direction_mₑ": {"at 3° from a": 4.1, "at 3° from the normal to the ab plane": 35, "along b": "over 50"}, "hole_density_of_states_mass_mₑ": 7.8, "effective_density_of_valence_states_at_300_K_per_cm3": 5.5e+20, "valence_top_at": "zone-boundary point k = (0, 0.5, 0.5)", "distance_to_the_next_valence_band_eV": 0.0}, "ground_state": {"method": "r²SCAN", "program": "dft", "energy_above_hull_meV_per_atom": 37, "magnetic_order": "none"}, "notes_on_the_results": {"notes": ["The conduction band comes within 0.02 eV of its bottom at the zone-boundary point k = (0, 0.5, 0.5) too.", "Electrons, whose edge lies at Γ: 3.04 mₑ along a, 69 along b and 290 normal to the ab plane, with a harmonic mean of 8.65. Their band comes within 0.02 eV of that edge at the zone-boundary point k = (0, 0.5, 0.5), where the gap counts as direct. Their density-of-states mass, with all bands and valleys, is 8.95 mₑ. At the edge's own wavevector, the next band lies 0.02 eV higher. Among the states within 0.1 eV of the edge, that vertical distance falls to zero.", "Holes, whose edge lies at the zone-boundary point k = (0, 0.5, 0.5): 4.12 mₑ at 3° from a, 34.8 at 3° from the normal to the ab plane and 2600 along b, with a harmonic mean of 11.0. Their density-of-states mass, with all bands and valleys, is 7.84 mₑ. Two bands meet at the edge, to within 5 meV.", "The remaining notes are on the crystal's structure and ground state.", "Learned potentials relaxed some other structures of this formula and put them higher, and DFT didn't calculate them, so one may still be lower."], "on_the_method": {"known_error": "We have no test on bands as narrow as its electrons' and holes', whose masses depend strongly on the functional, and whose real carriers often hop as small polarons."}}, "run_times": {"this_property": ["r²SCAN single point with band energies, 5 runs (72 atoms, 12 k-points): from 12 s (bands at 2 k-points) to 5.0 min (bands at 320 k-points) on 16 vCPUs (Intel Xeon), summing to 10 min.", "BoltzTraP2, band interpolation and Boltzmann transport (72 atoms, 20 bands, 87 irreducible k-points): 4 s on 4 vCPUs (Intel Xeon).", "Together these used 2.8 vCPU-hours."]}}